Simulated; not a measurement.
{"material": "amorphous Nb₂O₅ on monolayer MoSe₂", "family": "amorphous insulators on monolayer channels", "design": {"channel": "MoSe2", "host": "Nb", "guest": null, "share": 0.2, "nitrogen": 0}, "what": "band alignment of amorphous Nb₂O₅ and monolayer MoSe₂, as the mean of 16 stacks", "method": "A stack is periodic, with one perfect trigonal prismatic sheet of 12 formula units between the two faces of a film of the insulator. The film was melted and quenched alone by the learned potential PET-MAD, with every mass set to 25 u, and four hydrogens on each face, which extra anions balance (two H₂O in an oxide). Restraints kept it within 21 Å, the anions apart, and each hydrogen on an anion near its face. That potential, with D3's dispersion, laid the sheet on the film and set the stack's height. Then r²SCAN+rVV10 relaxed its atoms for up to about eight steps at Γ, and r²SCAN at one other k-point lined up the sheet and the film's middle by the potentials at their atoms. The insulator's edges are medians over 6 cells of the glass alone, which PET-MAD quenched and r²SCAN relaxed. They are from PBE0 with 1/ε∞ of exact exchange, in one snapshot of PET-MAD's zero-point and 300 K vibrations. The sheet is cut from the 2H crystal, as r²SCAN+rVV10 relaxes that. Its edges are the free sheet's in HSE06, each moved as spin–orbit coupling moves r²SCAN's. The code is our DFT code, but for the crystal, the spin–orbit shifts and the glass's ε∞, which are VASP's. VASP is version 6.6.1, in our patched build r9 for the channel, and our patched build r10 for the permittivity. Stacks and cells of the glass are tested by their structures, with limits of our own, and those that fail are left out of the means. A stack fails if its film flew apart in the melt, if its film is polarised, if it holds a molecule of N₂, or if it partly crystallised. A cell of the glass fails for either of the last two reasons, and also counts as partly crystallised if neighbouring cations' bond-order vectors q₆ overlap by over 0.5 on average. One with a bond between two anions is also run in r²SCAN on 2×2×2 k-points, and fails unless it has a gap of at least 0.5 eV there. Any that fail several tests are counted under only one. The method's own check against measurements was made without these tests. A film counts as polarised if its ions' formal charges, such as −2 for O, add up to a dipole of over 15 e Å, or if its potential varies by over 1 eV with depth. That potential is r²SCAN's at the atoms, less the bulk glass's, averaged over each of six layers 3 Å deep, and without the part that the two surfaces share in the median of this design's films. In 3 of the 6 cells of the glass that count, the conduction edge passes over a different number of empty levels in the snapshot than at rest, so its shift with the vibrations is partly a change of level. PET-MAD gives forces in two ways, as the gradient of its energy and by a quicker direct prediction, which needn't agree with it. The glass alone was quenched with the gradient. The stacks, and the glasses in the method's own check against measurements, were quenched with the direct forces. The optical permittivity is from r²SCAN in VASP.", "check_against_measurements": {"summary": "This method failed its check, against 20 barriers for holes by photoemission on MoS₂ and WS₂ of one or more layers. A change of insulator was 1.31 eV off (root mean square), where 0.5 was allowed and predicting no change gives 1.28. The values were 1.0 eV off, and the worst, one each of TiO₂ and ZnO, 2.5 eV. Three changes of channel on silica were 0.95 eV off, against 0.57. Six conduction edges by internal photoemission were from 0.4 eV too low to 1.4 eV too high. These figures are from before hydrogen was tethered to the anions in the melt. The channel's gap, which the barrier for electrons subtracts, is unchecked, as are the density, the permittivity and the bonds.", "properties": {}}, "caveats": ["A stack has a gap if r²SCAN gives it over 0.3 eV at its one k-point. The others are averaged in, and the mean is unsound if they are the majority.", "By our own rule, a cell is partly crystallised if its cations' strongest Bragg peak is over half a perfect crystal's. Glassy ones have 0.15 to 0.4 of it, and some lie between.", "The hybrid's gaps of these glasses can miss those of real films by about 2 eV either way. Silica's is 9.9 eV against a measured 8.9 (Afanas'ev and Stesmans, 2000).", "The quick quench leaves defects in some films, such as molecules of water, or silicon with under four anions."], "caution": "Some of these results are doubtful; see the notes after them.", "percent_of_stacks_with_a_gap": 100.0, "channel_gap_ev": 1.799, "values": {"electron_barrier_ev": -0.272, "hole_barrier_ev": 3.434, "insulator_gap_ev": 4.961, "density_g_cm3": 3.874, "optical_permittivity": 4.144}, "standard_errors_of_sampling": {"electron_barrier_ev": 0.089, "hole_barrier_ev": 0.085, "insulator_gap_ev": 0.078, "density_g_cm3": 0.052, "optical_permittivity": 0.036}, "standard_deviation_between_stacks_ev": 0.3, "with_the_glass_edges_from": {"r2scan": {"electron_barrier_ev": -0.926, "hole_barrier_ev": 2.59}, "hse06": {"electron_barrier_ev": -0.61, "hole_barrier_ev": 3.275}, "dielectric_dependent_pbe0_at_rest": {"electron_barrier_ev": -0.259, "hole_barrier_ev": 3.612}}, "tests_of_the_structures": {"stacks": {"calculated": 16, "passed": 16}, "cells_of_the_glass": {"calculated": 6, "passed": 6}}, "estimate_for_four_sheets": {"how": "No such stack was calculated. Four free sheets' edges are placed by the potentials at their outermost sheet's atoms, in the monolayer's line-up. They are from a 6×6 k-mesh, which can widen the gap by about 0.1 eV.", "electron_barrier_ev": -0.233, "hole_barrier_ev": 3.655, "channel_gap_ev": 1.539}, "definitions": "The barrier for holes is the channel's valence edge less the insulator's, and that for electrons is the insulator's conduction edge less the channel's. By our own rule, the glass's valence edge passes over one filled level for every 20 anions, which in oxides usually puts it 0.2 to 0.7 eV under the highest, and with nitrogen can put it further. Its conduction edge passes over up to as many empty levels that are spread over fewer than ten atoms.", "notes_on_the_results": {"caveats": ["The barriers rest on the dipoles of the film's faces, which the potential and the assumed amount of hydrogen set, and the standard errors leave that out. The potential feels no long-range field, and nothing keeps a film unpolarised. So a stack's barriers are for the film's middle, between faces whose own can differ by up to 1 eV in the stacks that count. An insulator that is grown on a sheet may meet it quite differently, and its screening of the sheet's gap isn't included."]}, "run_times": ["r²SCAN and HSE06 on the channel in our DFT code, 2 runs (3 to 12 atoms): 10 to 58 s each on 16 vCPUs (AMD EPYC).", "melt and quench of the film with PET-MAD, 16 runs (131 atoms): 1,383 to 2,954 s each on 4 vCPUs (AMD EPYC, Intel Xeon).", "relaxation of the sheet on the film with PET-MAD and D3, 16 runs (167 atoms): 237 to 698 s each on 4 vCPUs (AMD EPYC, Intel Xeon).", "r²SCAN+rVV10 relaxation of the stack in our DFT code, 16 runs (167 atoms): 83 to 204 s each on 16 vCPUs (AMD EPYC, Intel Xeon).", "melt, quench and vibrations of the glass with PET-MAD, on its energy's gradient, 6 runs (98 atoms): 4,310 to 4,607 s each on 4 vCPUs (AMD EPYC).", "r²SCAN relaxation of the glass in our DFT code, 6 runs (98 atoms): 197 to 496 s each on 16 vCPUs (AMD EPYC, Intel Xeon).", "levels of the glass in our DFT code, once with HSE06 and twice with dielectric-dependent PBE0, 6 runs (98 atoms): 250 to 551 s each on 16 vCPUs (AMD EPYC, Intel Xeon)."]}